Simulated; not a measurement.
{"formula": "LiSrPdAs2", "space_group": "I-4m2", "property": "relaxed structure and formation energy", "method": {"name": "r²SCAN", "program": "dft", "known_error": "On compounds other than oxides and halides in our tests, it missed measured formation enthalpies by 0.06 eV per atom and volumes by 1.6% on average. Its competing phases and elements may have used any of our builds. Put on one zero, their energies agreed within 0.13 meV per atom in nine of ten, but about one magnetic run in fifty ended in another state."}, "notes": ["A learned potential took the relaxation's first steps, and DFT finished it. No distortion of lower symmetry was looked for, except any that an order of spins or orbitals brings, so the crystal may be unstable against one.", "The hull is built from a list of measured and predicted phases of these elements, in the same method. Most of those were relaxed by a learned potential and then loosely by DFT, which in a few left the potential's cell as it was.", "In our tests the cohesive energies of 22 transition metals missed by 0.4 eV per atom on average, and a compound carries its elements' errors in proportion.", "The states at the Fermi level are averaged over about 0.1 eV.", "Our list of phases has no other structure of this formula, so none was compared."], "values": {"formation_energy_eV_per_atom": -0.956, "energy_above_hull_meV_per_atom": 0, "cohesive_energy_eV_per_atom": 3.6, "band_gap_eV": 0.0, "states_at_fermi_level_per_eV_per_atom": 0.26, "unenhanced_sommerfeld_coefficient_mJ_per_K2_per_mol_of_atoms": 0.62, "density_g_per_cm3": 5.92, "volume_Å3_per_atom": 19.67, "magnetic_order": "none", "dimensions_of_bonding": 3, "is_polar": false, "nearest_neighbours_Å": {"As–As": 2.52, "Li–As": 2.57, "Pd–As": 2.57, "Sr–As": 3.29}, "neighbours": {"Li": "4 As at 2.57 Å and 4 Pd at 3.04 Å [LiAs₄ tetrahedron, angles 107 to 114°]", "Sr": "8 As at 3.29 Å", "Pd": "4 As at 2.57 Å and 4 Li at 3.04 Å [PdAs₄ tetrahedron, angles 107 to 114°]", "As": "1 As at 2.52 Å, 2 Li at 2.57 Å, 2 Pd at 2.57 Å and 4 Sr at 3.29 Å"}, "shortest_distances_of_other_pairs_Å": {"Li–Sr": 3.42, "Sr–Pd": 3.42}, "lowest_mixture_of_other_formulas": [{"formula": "Li2SrAs2", "space_group": "I4/mmm", "share_of_atoms": 0.433, "formation_energy_eV_per_atom": -0.996, "structure_is_from": "Alexandria"}, {"formula": "Sr2Pd3As3", "space_group": "Immm", "share_of_atoms": 0.427, "formation_energy_eV_per_atom": -0.951, "structure_is_by_analogy": true}, {"formula": "SrPd4As6", "space_group": "C2/c", "share_of_atoms": 0.073, "formation_energy_eV_per_atom": -0.581, "structure_is_by_analogy": true}, {"formula": "Li2PdAs2", "space_group": "P4/mbm", "share_of_atoms": 0.067, "formation_energy_eV_per_atom": -0.631, "structure_is_from": "OQMD"}], "energy_above_that_mixture_meV_per_atom": -34}, "structure": {"cell": {"a": 4.302, "c": 10.626}, "sites": [["Li", "2a", 0, 0, 0], ["Sr", "2c", 0, 0.5, 0.25], ["Pd", "2b", 0, 0, 0.5], ["As", "4f", 0, 0.5, 0.6315]], "relaxed_in": "r²SCAN", "before_relaxation": {"source": "a calculated one from the Open Quantum Materials Database", "space_group": "I-4m2", "cell": {"a": 4.312, "c": 10.741}, "sites": [["Li", "2a", 0, 0, 0], ["Sr", "2c", 0, 0.5, 0.25], ["Pd", "2b", 0, 0, 0.5], ["As", "4f", 0, 0.5, 0.6316]]}}, "notes_on_the_results": {"notes": ["Through its 4 As, Li shares edges with 4 Sr and 4 Pd, and corners with 4 Li (Li–As–Li 114°) and 8 Sr. Through its 8 As, Sr shares faces with 4 Sr, edges with 4 Li, 4 Sr and 4 Pd, and corners with 8 Li and 8 Pd. Through its 4 As, Pd shares edges with 4 Li and 4 Sr, and corners with 8 Sr and 4 Pd (Pd–As–Pd 114°).", "The formation energy is relative to bcc Li, fcc Sr (ferromagnetic in r²SCAN, unlike the real metal; the moments lower that metal by about 8 meV per Sr atom), fcc Pd (ferromagnetic in r²SCAN, unlike the real metal; the moments lower that metal by about 10 meV per Pd atom) and black As (not its usual form).", "The relaxed crystal is itself among the listed phases, one from OQMD.", "No moments survive from a start with parallel spins."]}, "run_times": {"relaxation_and_ground_state": ["The learned potential PET-MAD, first guess at the structure, which DFT may not use (5 atoms): 10 s on 4 vCPUs (AMD EPYC).", "r²SCAN single point, 4 runs (5 atoms): from 5 s (128 k-points, spin-polarised) to 16 s (400 k-points, spin-polarised, light settings) on 4 vCPUs, summing to 39 s.", "r²SCAN relaxation (5 atoms, 400 k-points, 4 steps): 18 s on 4 vCPUs (Intel Xeon).", "r²SCAN single point with band energies (5 atoms, 512 k-points, bands at 199 k-points): 12 s on 4 vCPUs (AMD EPYC).", "Together these used 5.3 vCPU-minutes."]}}